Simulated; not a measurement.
{"formula": "Zr2Ti2C3", "space_group": "C2/m", "property": "shifts of the vibrations at Γ with pressure", "method": {"name": "harmonic modes at Γ, from force constants by perturbation theory in r²SCAN, in cells with 2% less and more volume, with the shape and atoms relaxed", "program": "The DFT code, with our own scripts for the modes and their slopes", "known_error": "In our only test on a metal, Sb, the slope was nearly twice the measured one, while in 14 insulators without moments, half of 62 measured slopes, all under 10 cm⁻¹ per GPa, were met within 0.4."}, "notes": ["A Grüneisen parameter is −d ln ν/d ln V, and a slope is that times the frequency over the bulk modulus, both at zero pressure and 0 K.", "In our tests on 20 non-magnetic metals in r²SCAN, 1.5 times the k-points along each axis changed the highest line's Grüneisen parameter by 3% or less in 18, and by 10 and 14% in the other two.", "In our tests, two codes' Grüneisen parameters differed by up to 0.15 for lines above 170 cm⁻¹, and mostly by up to 0.4 for those from 90 to 150, and none under 90 was compared.", "The cell's angles change too, so the axes' changes needn't add up to the volume's.", "The k-points can move a metal's low modes far: in our tests a denser mesh raised one by half in one metal, and made a large imaginary one real in another."], "caution": "Some of these results are doubtful; see the notes after them.", "structure": {"cell": {"a": 10.86, "b": 3.256, "c": 5.478, "beta": 104.39}, "sites": [["Zr", "4i", 0.3814, 0, 0.1364], ["Ti", "4i", 0.1438, 0, 0.3528], ["C", "2a", 0, 0, 0], ["C", "4i", 0.2504, 0, 0.7373]], "relaxed_in": "r²SCAN", "starting_structure": "a calculated one from the Alexandria database"}, "values": {"highest_mode_slope_cm-1_per_GPa": 4.1, "highest_mode_gruneisen_parameter": 1.18, "least_gruneisen_parameter_of_modes_from_50_cm-1": 0.83, "modes": [{"frequency_cm-1": 186, "symmetry": "Bg", "allowed_in": "Raman", "gruneisen_parameter": 1.7, "slope_cm-1_per_GPa": 1.7, "kinetic_energy_and_motion": "Zr 98%"}, {"frequency_cm-1": 191, "symmetry": "Ag", "allowed_in": "Raman", "gruneisen_parameter": 0.91, "slope_cm-1_per_GPa": 0.9, "kinetic_energy_and_motion": "Zr 80%, Ti 19%"}, {"frequency_cm-1": 235, "symmetry": "Ag", "allowed_in": "Raman", "gruneisen_parameter": 1.23, "slope_cm-1_per_GPa": 1.6, "kinetic_energy_and_motion": "Zr 79%, Ti 19%"}, {"frequency_cm-1": 238, "symmetry": "Au", "allowed_in": "infrared", "gruneisen_parameter": 1.46, "slope_cm-1_per_GPa": 1.9, "kinetic_energy_and_motion": "Ti 61%, Zr 37%"}, {"frequency_cm-1": 249, "symmetry": "Bu", "allowed_in": "infrared", "gruneisen_parameter": 1.43, "slope_cm-1_per_GPa": 1.9, "kinetic_energy_and_motion": "Ti 58%, Zr 39%"}, {"frequency_cm-1": 273, "symmetry": "Bg", "allowed_in": "Raman", "gruneisen_parameter": 0.83, "slope_cm-1_per_GPa": 1.2, "kinetic_energy_and_motion": "Ti 95%"}, {"frequency_cm-1": 290, "symmetry": "Ag", "allowed_in": "Raman", "gruneisen_parameter": 1.25, "slope_cm-1_per_GPa": 2.0, "kinetic_energy_and_motion": "Ti 69%, Zr 28%"}, {"frequency_cm-1": 316, "symmetry": "Bu", "allowed_in": "infrared", "gruneisen_parameter": 1.18, "slope_cm-1_per_GPa": 2.0, "kinetic_energy_and_motion": "Ti 50%, Zr 41%"}, {"frequency_cm-1": 373, "symmetry": "Ag", "allowed_in": "Raman", "gruneisen_parameter": 1.27, "slope_cm-1_per_GPa": 2.6, "kinetic_energy_and_motion": "Ti 87%"}, {"frequency_cm-1": 505, "symmetry": "Bu", "allowed_in": "infrared", "gruneisen_parameter": 1.86, "slope_cm-1_per_GPa": 5.1, "kinetic_energy_and_motion": "C 89%; stretches Ti–C"}, {"frequency_cm-1": 525, "symmetry": "Bu", "allowed_in": "infrared", "gruneisen_parameter": 1.15, "slope_cm-1_per_GPa": 3.3, "kinetic_energy_and_motion": "C 86%; stretches Ti–C"}, {"frequency_cm-1": 541, "symmetry": "Au", "allowed_in": "infrared", "gruneisen_parameter": 1.32, "slope_cm-1_per_GPa": 3.9, "kinetic_energy_and_motion": "C 92%; stretches Ti–C"}, {"frequency_cm-1": 544, "symmetry": "Bg", "allowed_in": "Raman", "gruneisen_parameter": 1.29, "slope_cm-1_per_GPa": 3.8, "kinetic_energy_and_motion": "C 97%; stretches Ti–C"}, {"frequency_cm-1": 547, "symmetry": "Ag", "allowed_in": "Raman", "gruneisen_parameter": 1.18, "slope_cm-1_per_GPa": 3.5, "kinetic_energy_and_motion": "C 95%; stretches Ti–C"}, {"frequency_cm-1": 560, "symmetry": "Au", "allowed_in": "infrared", "gruneisen_parameter": 1.18, "slope_cm-1_per_GPa": 3.6, "kinetic_energy_and_motion": "C 95%"}, {"frequency_cm-1": 586, "symmetry": "Bu", "allowed_in": "infrared", "gruneisen_parameter": 1.12, "slope_cm-1_per_GPa": 3.5, "kinetic_energy_and_motion": "C 90%; stretches Ti–C"}, {"frequency_cm-1": 635, "symmetry": "Ag", "allowed_in": "Raman", "gruneisen_parameter": 1.11, "slope_cm-1_per_GPa": 3.8, "kinetic_energy_and_motion": "C 99%; stretches Ti–C"}, {"frequency_cm-1": 645, "symmetry": "Bu", "allowed_in": "infrared", "gruneisen_parameter": 1.18, "slope_cm-1_per_GPa": 4.1, "kinetic_energy_and_motion": "C 99%; stretches Ti–C"}], "bulk_modulus_GPa": 185, "percent_change_of_axes_for_1_percent_of_volume": {"a": 0.36, "b": 0.29, "c": 0.36}}, "ground_state": {"method": "r²SCAN", "program": "dft", "energy_above_hull_meV_per_atom": 15, "magnetic_order": "none"}, "notes_on_the_results": {"notes": ["If it's really a metal, free electrons largely hide the infrared lines.", "A separate calculation of its harmonic spectrum, by frozen waves, found no imaginary mode at its own wavevectors."]}, "run_times": {"this_property": ["r²SCAN relaxation in a fixed cell, 7 runs (7 atoms, 972 k-points): from 9 s to 32 s (both of those: 4 steps) on 16 vCPUs, summing to 1.9 min.", "r²SCAN DFPT Γ-point phonons with their ground state, 3 runs (7 atoms, 972 k-points): 8.2 to 15 min each on 16 vCPUs, summing to 36 min.", "Together these used 10 vCPU-hours."]}}